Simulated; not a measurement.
{"formula": "CsAl(SO4)2", "space_group": "P-3m1", "property": "band gap under pressure", "method": {"name": "r²SCAN, from cells of slightly less and more volume with the shape and atoms relaxed, at 0 K", "program": "dft", "known_error": "In our tests of r²SCAN on nine mostly stiff crystals without moments, the gap's dE/d ln V was on average 1.0 eV from the measured one and its dE/dP 7 meV per GPa, though a soft crystal's error per GPa can be many times that."}, "notes": ["The remaining notes are on the crystal's structure and ground state.", "The gap in r²SCAN is typically 20 to 30% too narrow, by our tests."], "caution": "Some of these results are doubtful; see the notes after them.", "values": {"gap_slope_with_pressure_meV_per_GPa": 149, "gap_slope_with_log_volume_eV": -4.91, "least_direct_gap_slope_with_log_volume_eV": -4.91, "hydrostatic_bulk_modulus_GPa": 33.0}, "structure": {"cell": {"a": 5.01, "c": 8.535}, "sites": [["Cs", "1a", 0, 0, 0], ["Al", "1b", 0, 0, 0.5], ["S", "2d", "1/3", "2/3", 0.3111], ["O", "2d", "1/3", "2/3", 0.1412], ["O", "6i", 0.1731, 0.8269, 0.3687]], "relaxed_in": "r²SCAN", "starting_structure": "a calculated one from the Materials Cloud three-dimensional crystals database, as copied in the data set Massive Atomic Diversity"}, "ground_state": {"method": "r²SCAN", "program": "dft", "energy_above_hull_meV_per_atom": 31, "band_gap_eV": 6.4, "magnetic_order": "none"}, "notes_on_the_results": {"notes": ["With 2% less and more volume (steps of 0.02 in ln V), and the shape and atoms relaxed, the pressure changes by +0.70 and −0.62 GPa, which is a bulk modulus of 33.0 GPa. Each 1% of volume changes a by 0.08% and c by 0.83%.", "The r²SCAN gap changes by +96 meV when squeezed and by −100 meV when stretched, so dE/d ln V is −4.91 eV and dE/dP is 148.9 meV per GPa.", "The gap stays direct, so the least direct gap has nearly the same slope.", "A small strain leads to a lower energy, so the structure may be unstable, and these results are for it with its symmetry kept.", "The remaining notes are on the crystal's structure and ground state.", "The crystal lies 31 meV per atom above another structure of this formula, one from OQMD in space group P-3."]}, "run_times": {"this_property": ["r²SCAN relaxation in a fixed cell, 5 runs (12 atoms, 243 k-points): from 7 s to 10 s (both of those: 4 steps) on 16 vCPUs (AMD EPYC), summing to 41 s.", "r²SCAN single point with band energies, 3 runs (12 atoms, 75 k-points, bands at 24 k-points): 8 to 11 s each on 4 vCPUs (AMD EPYC), summing to 30 s.", "Together these used 13 vCPU-minutes."]}}